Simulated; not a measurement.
{"formula": "NiPNO5", "space_group": "Pmn2_1", "property": "magnetic ordering temperature, exchange couplings and magnons", "method": {"name": "r²SCAN+U+rVV10 (U = 2.4 eV on Ni) fit to collinear orders' energies, with a classical Monte Carlo", "program": "The DFT code and UppASD 6.0.2", "known_error": "On oxides and fluorides with a U it was mostly too low, and came within a quarter of the measured ordering temperature for 7 of 9 in our first test but only 1 of 11 in a second, where it gave 0.1 to 2 times the measured one, and it was far too high for a ferromagnetic iodide."}, "notes": ["These values belong to the calculated collinear order, which may well not be the real one, and another order would have others.", "The couplings are from the energies of collinear orders, with the relaxed crystal held. 18 runs were made, in cells of up to 32 atoms. The k-meshes have 24 to 48 points.", "The model leaves out anisotropy, which can hold a collinear order against a small gain.", "The Curie–Weiss temperature is much rougher than an ordering temperature, and can have the wrong sign where couplings compete.", "A coupling's neighbours are the number of such pairs that an atom of its first site has, on average.", "With the same couplings, quantum spins S would have mean-field and Curie–Weiss temperatures (S + 1)/S times as large as these classical ones.", "With a U the couplings and magnons may still be too strong. Classical spins order too low, which can hide that in the temperature.", "The remaining notes are on the crystal's structure and ground state.", "In our tests on oxides of divalent Mn or Ni, the gap in r²SCAN with a U was mostly too narrow, by up to 1.8 eV.", "r²SCAN+U+rVV10 can choose the wrong magnetic order, or give one to a crystal that really has none."], "caution": "Some of these results are doubtful; see the notes after them.", "values": {"neel_temperature_K": null, "mean_field_temperature_K": null, "curie_weiss_temperature_K": -7.0, "model_keeps_the_order": false, "magnon_bandwidth_meV": null, "mean_spins_with_what_they_induce_μB": {"Ni": 2.0}, "chief_couplings": [{"pair": "Ni–Ni", "distance_Å": 4.55, "neighbours": 4, "spins": "half opposed", "J_meV": -0.19}, {"pair": "Ni–Ni", "distance_Å": 5.2, "neighbours": 2, "spins": "parallel", "J_meV": 0.03}, {"pair": "Ni–Ni", "distance_Å": 6.09, "neighbours": 2, "spins": "opposed", "J_meV": -0.45}, {"pair": "Ni–Ni", "distance_Å": 6.27, "neighbours": 4, "spins": "half opposed", "J_meV": 0.0}, {"pair": "Ni–Ni", "distance_Å": 6.98, "neighbours": 2, "spins": "opposed", "J_meV": -0.05}, {"pair": "Ni–Ni", "distance_Å": 8.01, "neighbours": 4, "spins": "opposed", "J_meV": 0.0}, {"pair": "Ni–Ni", "distance_Å": 8.7, "neighbours": 2, "spins": "opposed", "J_meV": -0.04}]}, "structure": {"cell": {"a": 6.095, "b": 6.977, "c": 5.201}, "sites": [["Ni", "2a", 0, 0.1544, 0], ["P", "2a", 0, 0.88, 0.4922], ["N", "2a", 0, 0.6972, 0.9879], ["O", "2a", 0, 0.0742, 0.3617], ["O", "2a", 0, 0.5656, 0.8687], ["O", "2a", 0, 0.9197, 0.794], ["O", "4b", 0.2042, 0.758, 0.4404]], "relaxed_in": "r²SCAN+U+rVV10 (U = 2.4 eV on Ni)", "starting_structure": "a calculated one from the Alexandria database"}, "ground_state": {"method": "r²SCAN+U+rVV10", "program": "dft", "energy_above_hull_meV_per_atom": 230, "magnetic_order": "antiferromagnetic"}, "notes_on_the_results": {"notes": ["They are fitted to E = −Σ J e·e over pairs of unit vectors, so a positive J favours parallel spins. There are 7 couplings, out to 8.7 Å, which take in those of longer bonds. The fit has no separate term for one bond within that reach. The fit misses the energies by 0.00 meV per spin, where those energies span 1.5 meV per spin.", "All of one atom's couplings add up to: Ni +1.15 meV. In such a sum each counts as positive where it favours this order. In the model, parallel spins lie 1.5 meV per spin above this order, with the structure held.", "Cooled in UppASD, the model ends in a spiral or canted state, 0.04 meV per spin below this order. That gain is 6.9% of the cooled state's energy. In that state the Ni–Ni pairs at 4.55 Å that are parallel in this order have a mean cosine of −0.24, and the Ni–Ni pairs at 4.55 Å that are opposed in this order have a mean cosine of −0.24.", "In a classical Monte Carlo (UppASD) the cooled state orders at 2.7 K, against 4.7 K in mean field. Since that state isn't the collinear order that was calculated, neither of its temperatures is given as a value."]}, "run_times": {"this_property": ["r²SCAN+U+rVV10 single point, 16 runs (32 atoms, spin-polarised): from 12 s to 29 s (both of those: 24 k-points) on 16 vCPUs (AMD EPYC), summing to 4.3 min.", "r²SCAN+U+rVV10 single point, 2 runs (16 atoms, 48 k-points, spin-polarised): 29 to 35 s each on 4 vCPUs (AMD EPYC).", "UppASD, classical Heisenberg Monte Carlo temperature scan with the model's ground state (4 spins and 40 couplings per cell, supercells of some thousands of spins): 35 s on 16 vCPUs (Intel Xeon).", "Together these used 83 vCPU-minutes."]}}